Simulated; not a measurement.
{"subject": "Diffusion of one Co adatom on Ta(110) with Zn in a quarter of its top layer", "series": ["Adatoms on Ta(110) with Zn in a quarter of its top layer, in which the adatom changes", "Co adatoms on Ta(110), with a solute in a quarter of its top layer, in which the solute changes"], "substrate": "The cell has Ta₆₀Zn₄ and one adatom, in 11.41 × 11.41 Å at 109°, and is 22.5 Å high. It was cut from the bcc crystal (a = 3.294 Å in r²SCAN+rVV10), with close-packed rows along x, and its lowest 32 atoms are held. The added element's arrangement is a chosen model, p(2×2), and wasn't compared with others, such as mixed, clustered or misfitted ones. The clean slab was relaxed in each semilocal method, also from one random shake, which found nothing lower by over 0.02 eV. No other reconstruction was tried, whatever the real face does.", "method": {"r²SCAN+rVV10": "Plane-wave PAW in the DFT code, with a cutoff of 510 eV (the middle of a smooth one), 3 × 3 k-points centred on Γ, Gaussian smearing of 0.15 eV extrapolated to zero, and a dipole correction. Spin is collinear, with a free moment. Each site and saddle is converged to 0.03 eV/Å on DFT's own forces, and each saddle's DFT curvature along its path is negative or nearly zero, unless a doubt says otherwise. Forces had an SCF tolerance of 1e-6 eV an atom, which is looser than the default. Each energy had the default, and the program's search for lower electronic states.", "PBEsol": "Converged in the same way at its own lattice constant (-0.4%), with a cutoff of 420 eV. r²SCAN+rVV10's points didn't give its barriers, so it had a search of its own, from those paths.", "RPBE": "Converged in the same way at its own lattice constant (+1.4%), with a cutoff of 420 eV. r²SCAN+rVV10's points didn't give its barriers, so it had a search of its own, from those paths.", "search": "The learned potential PET-OMat-S v1.0.0, corrected to this case's 34 r²SCAN+rVV10 points, proposed the structures. From 13 unlike places it found 2 sites and traced 5 paths between sites, and 5 exchanges with one surface atom, of which DFT followed the lowest if it came within about 0.6 eV of the hops. Every energy here is DFT's, but which sites a saddle joins, and the stability of each point in other directions, rest on that corrected potential.", "left_out": "The energies have no zero-point or thermal part, and no spin–orbit coupling. The cell is neutral, and the surface has no defects but those named."}, "known_errors": ["No measurement on a strained, capped, alloyed or partly covered metal was compared. Against 87 measured barriers on flat faces, mostly of metals, r²SCAN+rVV10's median error is 26% (0.08 eV), more often too high than too low, which misses our mark of 20%. Between cases that share an adatom or a substrate and differ by over 0.1 eV, it has the right order in 169 of 186 pairs, with a mean error of 47% of the mean difference. The measurements have errors too, and those of different laboratories sometimes differ severalfold. On the 67 that all three have, the median errors are 25% in r²SCAN+rVV10, 26% in PBEsol and 19% in RPBE.", "Against 26 measured adsorption energies of metal atoms, nearly all on metals, r²SCAN+rVV10's median error is 26% (0.53 eV; always guessing the measured median gives 15%), and it binds too strongly in 21. That misses our mark of 10%.", "A harder search from other starts, begun on another potential, was made for 24 random cases of this sort. It changed none of 31 barriers by over 0.03 eV, and 2 more had a value in only one of the searches. Rearranged structures are only met by chance, and it met one over 0.1 eV below the usual search's lowest in 1 of those cases. In one its lowest site was 1.6 eV (20%) higher.", "In 15 random cases on flat metals, two more layers with a finer k-mesh and more vacuum changed barriers by a mean of 0.01 eV (2% of their mean size) and at most 0.03 eV, and adsorption energies by a mean of 0.04 eV (1% or less of their mean size) and at most 0.14 eV. In 1 case the larger cell gave no barrier. In one more the two cells' lowest sites were unlike structures, 2.8 eV apart.", "In 11 random cases on flat metals, a wider cell changed barriers by a mean of 0.01 eV (3% of their mean size) and at most 0.07 eV, and adsorption energies by a mean of 0.04 eV (1% of their mean size) and at most 0.11 eV. In one more the two cells' lowest sites were unlike structures, 1.1 eV apart."], "meanings": "An adsorption energy is from the clean slab and the free atom, and is negative where the atom binds. A barrier for hopping is the highest saddle on the lowest route that was found from the adatom's lowest site to a copy of it, less that site's energy. A structure counts as rearranged, and not as a site, if an atom of the slab has left its place, or if the adatom lies over 2 Å below where it would touch the slab from above (by covalent radii). In an exchange the adatom takes a surface atom's place, and that atom becomes the adatom. Its barrier also counts from the lowest site.", "energies_eV": {"barrier for hopping, in the easiest direction": {"r²SCAN+rVV10": 0.841, "PBEsol": 0.953, "RPBE": 0.884}, "barrier for exchange with a surface atom": {"r²SCAN+rVV10": 0.908, "PBEsol": 0.728}, "adsorption energy": {"r²SCAN+rVV10": -4.521, "PBEsol": -5.389, "RPBE": -4.169}}, "not_found": ["The barrier for exchange with a surface atom isn't given in RPBE. Its saddle lies 0.69 eV above the lowest site, but it begins at another site, and in RPBE the lowest way to there that was traced takes about 0.75 eV."], "agreement_between_methods": ["The barrier for hopping spans 0.112 eV among these 3 methods, or 13% of their mean size.", "The adsorption energy spans 1.220 eV among these 3 methods, or 26% of their mean size.", "Of the easiest hop and exchange, the easiest hop is lower in r²SCAN+rVV10, while exchange is lower in PBEsol.", "They agree on the sign of each energy that more than one of them gives."], "rates_per_second": {"about": "At 25, 100, 250 and 400 °C, for crossing one copy of that saddle from the site that its barrier counts from, by transition-state theory with no tunnelling or recrossing. Every method takes r²SCAN+rVV10's prefactors, which treat the adatom alone, on a held slab, as a quantum harmonic oscillator. The prefactors haven't been checked against measurements, and an error of 0.1 eV in a barrier changes a rate 49-fold at 25 °C and 5.6-fold at 400 °C.", "hopping, in the easiest direction": {"prefactor": "5.9e12, 5.9e12, 5.8e12, 5.8e12 (from vibrations of 3.8, 5.0 and 5.4 THz at the site, and 3.8 and 4.8 THz across the saddle)", "r²SCAN+rVV10": "3.6e-2, 2.6e1, 4.6e4, 2.9e6", "PBEsol": "4.6e-4, 7.9e-1, 3.8e3, 4.2e5", "RPBE": "6.8e-3, 6.7e0, 1.8e4, 1.4e6", "fastest_over_slowest": "78, 33, 12, 6.9"}, "exchange with a surface atom": {"prefactor": "5.9e12, 5.9e12, 5.8e12, 5.8e12 (assumed to be that for hopping in the easiest direction, so these rates may be tenfold off or more)", "r²SCAN+rVV10": "2.7e-3, 3.2e0, 1.0e4, 9.2e5", "PBEsol": "2.9e0, 8.6e2, 5.6e5, 2.0e7", "fastest_over_slowest": "1.1e3, 2.7e2, 54, 22"}}, "routes_in_r²SCAN+rVV10": {"barrier for hopping, in the easiest direction": "Routes of this height span the whole plane. On the corrected potential one of them has 2 moves, of 2.6 and 3.2 Å, and advances by (1.9, -5.4) Å.", "barrier for exchange with a surface atom": "On the corrected potential the Zn atom that is pushed out ends 2.8 Å from where the adatom was."}, "sites_and_saddles_in_r²SCAN+rVV10": {"lowest site": {"place": "a long bridge (the lattice's own site)", "nearest_neighbours_A": "1 Zn at 2.38, 1 Ta at 2.42, 2 Ta at 2.55", "height_over_the_clean_slab's_outermost_atom_A": 1.35, "most_displaced_atom_of_the_slab": "Ta, by 0.32 Å", "adatom's_Bader_charge_e": -0.56, "adatom's_Hirshfeld_moment_muB": 1.61, "cell's_moment_muB": 1.09, "change_in_the_work_function_eV": -0.03, "atoms_around_the_adatom_A": "Co 0.00 0.00 0.00; Zn 1.09 1.54 -1.45; Ta -1.15 -1.63 -1.37; Ta 1.72 -1.25 -1.40; Ta -1.76 1.21 -1.41; Ta -0.05 -0.06 -3.57"}, "saddle of the hop": {"energy_over_the_lowest_site_eV": 0.841, "place": "a short bridge", "nearest_neighbours_A": "1 Ta at 2.40, 1 Ta at 2.43", "height_over_the_clean_slab's_outermost_atom_A": 1.83, "most_displaced_atom_of_the_slab": "Ta, by 0.14 Å", "adatom's_Bader_charge_e": -0.41, "adatom's_Hirshfeld_moment_muB": 1.83, "cell's_moment_muB": 1.52, "change_in_the_work_function_eV": -0.16, "adatom's_rough_share_of_the_motion_along_the_path": 0.91, "atoms_around_the_adatom_A": "Co 0.00 0.00 0.00; Ta 1.42 -0.20 -1.93; Ta -1.55 -0.15 -1.87; Zn 0.41 2.43 -1.85; Ta -0.51 -2.76 -1.84; Ta -2.43 2.54 -1.92; Zn 2.33 -2.90 -1.92"}, "saddle of the exchange": {"energy_over_the_lowest_site_eV": 0.908, "nearest_neighbours_A": "1 Zn at 2.36, 1 Ta at 2.42, 2 Ta at 2.44", "height_over_the_clean_slab's_outermost_atom_A": 0.81, "most_displaced_atom_of_the_slab": "Zn, by 1.66 Å, with its neighbours 1 Co at 2.36, 1 Ta at 2.69, 2 Ta at 2.72 Å", "adatom's_Bader_charge_e": -0.75, "adatom's_Hirshfeld_moment_muB": 1.33, "cell's_moment_muB": 2.25, "change_in_the_work_function_eV": 0.1, "adatom's_rough_share_of_the_motion_along_the_path": 0.7, "atoms_around_the_adatom_A": "Co 0.00 0.00 0.00; Zn 1.34 1.90 0.39; Ta -1.32 -1.87 -0.78; Ta 1.63 -1.56 -0.93; Ta -2.01 1.02 -0.93; Ta -0.19 -0.28 -2.94; Ta -0.16 3.72 -0.94; Ta 3.57 1.09 -0.94; Ta -1.18 2.42 -3.13; Ta 2.68 -0.30 -3.13; Ta 1.69 2.39 -2.99"}, "end of the exchange": {"nearest_neighbours_A": "1 Zn at 2.35, 1 Ta at 2.48, 1 Ta at 2.59, 1 Ta at 2.65, 1 Ta at 2.66, 2 Ta at 2.83", "height_over_the_clean_slab's_outermost_atom_A": -0.35, "most_displaced_atom_of_the_slab": "Zn, by 2.08 Å, with its neighbours 1 Co at 2.35, 1 Ta at 2.71, 2 Ta at 2.87 Å", "place": "in the place of the atom that it pushed out", "adatom's_Bader_charge_e": -0.92, "adatom's_Hirshfeld_moment_muB": 1.17, "cell's_moment_muB": 1.4, "change_in_the_work_function_eV": -0.08, "atoms_around_the_adatom_A": "Co 0.00 0.00 0.00; Zn 0.72 1.03 1.99; Ta -0.90 -1.27 -1.94; Ta 1.01 1.43 -1.91; Ta 0.98 -2.45 0.27; Ta -2.64 0.11 0.27; Ta 2.82 0.08 0.27; Ta -0.87 2.68 0.27; Ta 1.98 -1.27 -1.97; Ta -1.86 1.45 -1.97; Ta -1.85 -2.61 0.32; Ta 1.98 2.80 0.36"}, "other site 1": {"energy_over_the_lowest_site_eV": 0.239, "place": "0.4 Å from a long bridge (the lattice's own site)", "nearest_neighbours_A": "2 Ta at 2.41, 1 Ta at 2.54", "height_over_the_clean_slab's_outermost_atom_A": 1.62, "most_displaced_atom_of_the_slab": "Zn, by 0.12 Å", "adatom's_Bader_charge_e": -0.62, "adatom's_Hirshfeld_moment_muB": 1.46, "cell's_moment_muB": 1.2, "change_in_the_work_function_eV": -0.12, "atoms_around_the_adatom_A": "Co 0.00 0.00 0.00; Ta 1.24 1.15 -1.72; Ta -0.67 -1.55 -1.72; Ta -1.63 1.16 -1.56; Zn 2.14 -1.52 -1.61; Ta 0.30 -0.21 -3.92"}}, "in_the_other_searches": {"PBEsol": {"lowest site": {"place": "a long bridge (the lattice's own site)", "nearest_neighbours_A": "1 Ta at 2.36, 1 Zn at 2.37, 2 Ta at 2.48", "size_of_the_adatom's_moment_muB": 0.83}, "saddle of the easiest hop": {"place": "a short bridge", "nearest_neighbours_A": "1 Ta at 2.26", "size_of_the_adatom's_moment_muB": 1.04}}, "RPBE": {"lowest site": {"place": "0.3 Å from a threefold site", "nearest_neighbours_A": "2 Ta at 2.41, 1 Ta at 2.49", "size_of_the_adatom's_moment_muB": 0.0}, "saddle of the easiest hop": {"place": "a short bridge", "nearest_neighbours_A": "1 Ta at 2.34", "size_of_the_adatom's_moment_muB": 1.48}}}, "clean_surface": {"work_function_eV": {"r²SCAN+rVV10": 4.52, "PBEsol": 4.47, "RPBE": 4.23}, "top_layer's_d_band_centre_from_the_Fermi_level_eV": {"r²SCAN+rVV10": {"Ta": 1.06, "Zn": -6.97}}}, "free_atom": {"moment_muB": {"r²SCAN+rVV10": 3.0, "PBEsol": 3.0, "RPBE": 3.0}}, "notes_on_the_results": {"doubts": ["The methods give the adatom unlike spins at its lowest site, with 1.6 μB in r²SCAN+rVV10, 0.8 μB in PBEsol and 0.0 μB in RPBE."]}, "run_times": ["r²SCAN+rVV10 relaxation of a bulk metal in the DFT code (1 atoms): 12 s on 8 vCPUs (AMD EPYC).", "r²SCAN+rVV10 relaxation of a clean slab (64 atoms): 947 s on 16 vCPUs (AMD EPYC).", "search for sites and paths on the learned potential PET-OMat-S v1.0.0 (65 atoms): 296 s on 8 vCPUs (Intel Xeon).", "r²SCAN+rVV10 single points that steer the search in the DFT code, 8 runs (65 atoms): 511 to 2,110 s each on 16 vCPUs (AMD EPYC, AMD EPYC 9755, Intel Xeon, Intel Xeon 6975P-C).", "search for sites and paths on the learned potential PET-OMat-S v1.0.0, corrected to the DFT points so far, 10 runs (65 atoms): 245 to 464 s each on 8 vCPUs (AMD EPYC).", "r²SCAN+rVV10 points that settle a minimum, and its search for lower states, in the DFT code, 3 runs (65 atoms): 1,404 to 2,242 s each on 16 vCPUs (AMD EPYC, Intel Xeon).", "convergence of a site or saddle in the DFT code, with no result as it ran out of memory, 3 runs: 2,275 to 3,984 s each on 16 vCPUs (AMD EPYC, Intel Xeon).", "r²SCAN+rVV10 points that settle a saddle, and its search for lower states, in the DFT code, 3 runs (65 atoms): 1,436 to 2,468 s each on 32 vCPUs (AMD EPYC).", "r²SCAN+rVV10 single point of a clean slab, with the search for lower states, in the DFT code (64 atoms): 2,716 s on 16 vCPUs (AMD EPYC 9755).", "r²SCAN+rVV10 states of a free atom in the DFT code (1 atoms): 152 s on 8 vCPUs (AMD EPYC).", "r²SCAN+rVV10 single points for the adatom's vibrations in the DFT code, 2 runs (65 atoms): 3,919 to 10,124 s each on 16 vCPUs (AMD EPYC 9755, Intel Xeon).", "PBEsol relaxation of a bulk metal in the DFT code (1 atoms): 8 s on 8 vCPUs (AMD EPYC).", "PBEsol relaxation of a clean slab, 2 runs (64 atoms): 82 to 552 s each on 16 vCPUs (AMD EPYC, Intel Xeon).", "PBEsol single point of a clean slab, with the search for lower states, in the DFT code (64 atoms): 881 s on 16 vCPUs (Intel Xeon).", "PBEsol states of a free atom in the DFT code (1 atoms): 26 s on 8 vCPUs (AMD EPYC).", "PBEsol points that settle a minimum, and its search for lower states, in the DFT code, 3 runs (65 atoms): 669 to 696 s each on 16 vCPUs (AMD EPYC).", "PBEsol points that settle a saddle, and its search for lower states, in the DFT code, 4 runs (65 atoms): 937 to 3,461 s each on 16 vCPUs (AMD EPYC, Intel Xeon).", "PBEsol single points that steer the search in the DFT code, 4 runs (65 atoms): 132 to 482 s each on 16 vCPUs (AMD EPYC, Intel Xeon).", "RPBE relaxation of a bulk metal in the DFT code (1 atoms): 9 s on 8 vCPUs (AMD EPYC).", "RPBE relaxation of a clean slab, 2 runs (64 atoms): 65 to 2,126 s each on 16 vCPUs (Intel Xeon).", "RPBE single point of a clean slab, with the search for lower states, in the DFT code (64 atoms): 1,277 s on 16 vCPUs (Intel Xeon Platinum 8375C).", "RPBE states of a free atom in the DFT code (1 atoms): 30 s on 8 vCPUs (AMD EPYC).", "RPBE points that settle a minimum, and its search for lower states, in the DFT code, 3 runs (65 atoms): 678 to 1,074 s each on 16 vCPUs (AMD EPYC, Intel Xeon).", "RPBE points that settle a saddle, and its search for lower states, in the DFT code, 3 runs (65 atoms): 1,289 to 3,830 s each on 16 vCPUs (AMD EPYC, Intel Xeon).", "RPBE single points that steer the search in the DFT code, 4 runs (65 atoms): 395 to 866 s each on 16 vCPUs (AMD EPYC, Intel Xeon)."]}